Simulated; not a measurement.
{"formula": "Ag2SnTeSe2", "space_group": "Cmc2_1", "property": "point defect", "of": {"defect": "Ag vacancy"}, "method": {"name": "r²SCAN+rVV10 supercell at one k-point, searched from several starting structures in PBEsol, corrected for its size, and set against HSE06's band edges", "program": "VASP 6.6.1, with our DFT code for the band edges and the permittivity, and pydefect 0.10.1 for the correction"}, "notes": ["The remaining notes are on the crystal's structure and ground state.", "The ground state's two gaps alone don't show whether spin–orbit coupling has inverted the bands.", "r²SCAN+rVV10 puts Cu's and Ag's filled d levels too high, so such a compound's gap is typically 0.6 to 1.1 eV too narrow, and can close."], "caution": "Some of these results are doubtful; see the notes after them.", "structure": {"cell": {"a": 12.781, "b": 7.557, "c": 7.246}, "sites": [["Ag", "8b", 0.1724, 0.1549, 0], ["Sn", "4a", 0, 0.3161, 0.4534], ["Te", "4a", 0, 0.3271, 0.8446], ["Se", "8b", 0.1682, 0.1672, 0.3611]], "relaxed_in": "r²SCAN+rVV10", "starting_structure": "a calculated one from the Alexandria database"}, "values": {"host_band_gap_eV": 0.75, "stable_charges": [0, -1], "transition_levels": [{"charges": "0/-1", "above_valence_band_eV": 0.07, "below_conduction_band_eV": 0.68, "kind": "shallow acceptor"}], "formation_energy_with_fermi_level_at_valence_band_top_eV": {"0": 0.69, "-1": 0.76}, "formation_energy_with_fermi_level_in_mid_gap_eV": 0.39, "growth_for_these_energies": {"favours_the_defect": "most", "chemical_potentials_from_elements_at_0_K_eV": {"Ag": -0.12}, "in_equilibrium_with": ["the phases into which the crystal would decompose, in its place", "elemental Te", "solid Ag₂Te from the Materials Project"]}, "opposite_growth": {"chemical_potentials_from_elements_at_0_K_eV": {"Ag": -0.1}, "in_equilibrium_with": ["the phases into which the crystal would decompose, in its place", "solid SnSe₂ from the Materials Project", "solid AgSnSe₂ from the Materials Project"], "adds_to_formation_energy_eV": 0.02}}, "ground_state": {"method": "r²SCAN+rVV10", "program": "our DFT code", "energy_above_hull_meV_per_atom": 61, "magnetic_order": "none"}, "notes_on_the_results": {"notes": ["Charges from +1 to −1 were calculated, in a supercell of 48 atoms whose images lie 10.5 Å apart. There, at one mean-value k-point, away from Γ, VASP relaxed six defect structures with PBEsol, and then, with r²SCAN+rVV10, the best at each charge that the defect held. A relaxation stops, often at its first step in the second functional, once it is predicted to gain under 4 meV more in the first or 8 meV in the second, and that gain is counted. One that runs out of steps may have up to 50 meV left. The size correction (after Kumagai and Oba) uses a static permittivity of 10.7 to 12.9 by axis, from our DFT code's perturbation theory with r²SCAN. That functional gives this crystal a direct gap of only 0.27 eV, so the permittivity is a rough one, from a coarse k-mesh that avoids the points of high symmetry.", "Aligned by the mean electrostatic potential, HSE06's valence-band top lies 0.31 eV below r²SCAN+rVV10's, and its conduction-band bottom 0.21 eV above r²SCAN+rVV10's, whose gap is 0.22 eV with the supercell's settings. These values leave out spin–orbit coupling, which narrows the ground state's gap by 0.09 eV. Unless it is said below, a deep level stays put while those edges move, so its depth changes by that edge's shift.", "The level (0/−1) is shallow: no deeper state of its hole was found by a search that began in PBEsol, and a hydrogen-like model with a calculated band mass of 0.7 free-electron masses binds it by roughly 0.07 eV.", "At a charge of −1, its 3 nearest Se (at first 2.63 Å away) move about 0.25 Å inwards, and its nearest Te (at first 2.80 Å away) moves about 0.35 Å inwards.", "These energies put the crystal 61 meV per atom above its competing phases of other formulas, so it is taken as level with them, which narrows the chemical potentials' range or fixes them.", "No growth is in equilibrium with so unstable a crystal. Its own atoms' chemical potentials are on average 0.06 eV higher than those that are used, and one element's may be many times that, which would shift the formation energies, but not the levels."], "on_the_method": {"known_error": "This sort of defect wasn't checked systematically, but donors' levels deeper than 0.1 eV were 0.4 eV from measured ones on average, and anion vacancies' 0.6 eV; formation energies were 0.5 eV off for Schottky and Frenkel pairs, nearly all in halides, and a like calculation of neutral oxygen vacancies was 0.8 eV off."}}, "run_times": {"this_property": ["Our DFT code, r²SCAN single point, 2 runs (12 atoms): 8 s (36 k-points) and 26 s (5×5×5 k-mesh) on 4 vCPUs.", "Our DFT code, r²SCAN single point with band energies, 3 runs (12 atoms, 72 k-points): from 17 s (bands at 4 k-points) to 1.8 min (bands at 76 k-points) on 4 vCPUs (Intel Xeon), summing to 2.4 min.", "Our DFT code, HSE06 single point with band energies, 2 runs (12 atoms, 60 k-points): 3.6 min (bands at 2 k-points) and 4.6 min (bands at 5 k-points) on 16 vCPUs (AMD EPYC).", "Our DFT code, HSE06 single point (12 atoms, 60 k-points): 3.1 min on 16 vCPUs (AMD EPYC).", "Our DFT code, r²SCAN single point with band energies (12 atoms, 64 k-points, bands at 4 k-points): 22 s on 4 vCPUs (AMD EPYC).", "Our DFT code, r²SCAN DFPT permittivity and Born charges with their ground state (12 atoms, 3×3×3 k-mesh): 4.0 min on 16 vCPUs (AMD EPYC).", "Our DFT code, r²SCAN DFPT Γ-point phonons with their ground state (12 atoms, 3×3×3 k-mesh): 17 min on 16 vCPUs (AMD EPYC).", "pydefect, finite-size charge corrections, 5 runs: 2 s each on 4 vCPUs (AMD EPYC), summing to 10 s.", "Its runs, timed or not, include those on the perfect crystal, and any on an element, but not those behind its hull of competing phases."]}}